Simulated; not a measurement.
{"formula": "TiNiPdCu", "space_group": "I-4m2", "property": "orbital make-up of the electronic states", "method": {"name": "r²SCAN, with Löwdin's projections of the states", "program": "our DFT code", "known_error": "In our tests on 61 crystals, our DFT code and VASP agreed within 0.05 eV on a centre and 1 point on a share nine times in ten, but another choice of orbitals often changes a share by 10 to 60% of itself, and typically moves a centre by 0.1 eV, or by 0.3 for an early metal's d and 0.7 for a metal's p."}, "notes": ["Our DFT code projects the states on free atoms' orbitals, made orthogonal by Löwdin's method, and our own script averages over energy, so counts and shares are approximate.", "A shell's centre is the mean energy of the middle 80% of its filled states, over all its element's atoms, and its marks are the means around their 10% and 90% points. Its count includes its share of the bonds, so a formally empty shell has one too.", "Energies are from the Fermi level, and states are counted down to −12 eV, or −17 for Ti 3d. A shell may have gaps between its marks, so its centre is a mean and needn't be a level. Weight in a distant band can pull a mark far out, and the centre too.", "Densities of states are of both spins, and are converged to about 5%, except beside narrow peaks and in dips. Those at the Fermi level are averaged over about 0.1 eV, so beside a steep edge they take in its tail.", "The rest of the states lies in shells that aren't named, such as most elements' outer s, or in no orbital, as between the atoms. Most metals' empty p shells aren't projected on, so their neighbours' counts and shares take in part of that weight."], "structure": {"cell": {"a": 3.758, "c": 7.338}, "sites": [["Ti", "2a", 0, 0, 0], ["Ni", "2c", 0, 0.5, 0.25], ["Pd", "2d", 0, 0.5, 0.75], ["Cu", "2b", 0, 0, 0.5]], "relaxed_in": "r²SCAN", "starting_structure": "a calculated one from the Alexandria database"}, "values": {"filled_shells": {"Ti 3d": {"electrons_per_atom": 2.9, "centre_eV": -2.39, "lower_mark_eV": -5.1, "upper_mark_eV": -0.4}, "Ni 3d": {"electrons_per_atom": 8.9, "centre_eV": -1.82, "lower_mark_eV": -3.6, "upper_mark_eV": -1.0}, "Pd 4d": {"electrons_per_atom": 9.2, "centre_eV": -3.97, "lower_mark_eV": -5.3, "upper_mark_eV": -1.8}, "Cu 3d": {"electrons_per_atom": 9.7, "centre_eV": -3.2, "lower_mark_eV": -4.6, "upper_mark_eV": -1.8}}, "states_at_the_fermi_level_per_eV_per_atom": 0.43, "mean_states_per_eV_per_atom_in_ranges_from_the_fermi_level": {"−1.5 to 0 eV": 1.13, "−0.3 to 0 eV": 0.48, "0 to 0.3 eV": 0.41, "0 to 1.5 eV": 0.73}, "shares_at_the_fermi_level_percent": {"Ti 3d": 49, "Ni 3d": 14, "Cu 3d": 6, "Pd 4d": 6, "the rest": 25}, "states_at_the_fermi_level_per_eV_per_atom_of_its_element": {"Ti 3d": 0.86, "Ni 3d": 0.24, "Pd 4d": 0.1, "Cu 3d": 0.11}}, "ground_state": {"method": "r²SCAN", "program": "our DFT code", "energy_above_hull_meV_per_atom": 35, "magnetic_order": "none"}, "notes_on_the_results": {"notes": ["Within 1.5 eV of the Fermi level the density of states, per eV and atom and averaged over about 0.1 eV, is highest (2.74) at the lower end of that range. Within 1.5 eV of the Fermi level it is lowest (0.30) at +0.55 eV."]}, "run_times": {"this_property": ["Our DFT code, r²SCAN single point with density of states (4 atoms, 11×11×11 k-mesh, 20×20×20 k-mesh for the density of states): 54 s on 4 vCPUs (AMD EPYC)."]}}